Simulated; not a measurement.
{"material": "YGa₂ on 4H-SiC(0001)", "family": "contacts to silicon carbide", "design": {"semiconductor": "4H-SiC", "face": "(0001)", "contact": "YGa2"}, "name": "YGa₂ on 4H-SiC(0001)", "semiconductor": "4H-SiC", "semiconductor_face": "(0001)", "contact": "YGa2", "contact_structure": "relaxed from COD 1523117", "contact_space_group": "P6/mmm", "spin": "none, so any magnetic order is left out", "terminating_element": null, "segregated_element": null, "method": "Periodic cells of alternating semiconductor and contact, each with two interfaces and its own orientation of the contact, which takes the strain. The learned potential PET-MAD chose each cell's endings and arrangement. Our DFT code then relaxed all but the semiconductor's middle in r²SCAN (PAW, 480 eV). A barrier joins r²SCAN's Fermi level to the bulk's HSE06 band edges through the electrostatic potential in that middle, with spin–orbit coupling in the valence edge. It is the named face's, and the interface energy is the mean of that face's and the opposite one's. The interface energy is against the bulk semiconductor and the strained contact, whose strain energy is the learned potential's, at the chemical potentials given, and against the pure element for any added atoms. A relaxation has settled once its forces are under 0.12 eV/Å and the next step promises under 0.03 eV, or once they are under 0.35 eV/Å and two steps have gained under 0.03 eV.", "check_against_measurements": {"summary": "This method failed its comparison with measurements on such contacts. Against 8 published barriers of cleanly laid or reacted contacts on bare 6H-SiC, it was 0.39 eV off (root mean square), and 0.18 eV too high on average. Seven more, on oxygen-covered 3C-SiC, were 0.71 eV too low. Over all 15, the difference between two contacts was 0.51 eV off, which is worse than the 0.41 eV of predicting none, and had the right sign in only 12 of 23 pairs that differ by 0.2 eV or more. Most compounds, and interface energies, are unchecked. The calculated gaps are 0.11 to 0.14 eV under the measured ones in Hara's thesis (Kyoto University). So these values are this method's, and aren't known to be a real contact's.", "properties": {}}, "notes": ["on this polar face the barrier is rough, as the potential's slope in the semiconductor's middle is followed in a straight line to the face", "every interface is clean and at 0 K; the search lets the outer 3 to 4 Å of each crystal mix, which for a reactive metal can take up most or all of the contact, as that may be only 11 Å thick", "the search is short and can miss the lowest arrangement, and the barriers have no image lowering or band bending", "the k-mesh is shifted to leave out the zone's centre, so states at a band's very edge aren't sampled; a negative barrier means that the Fermi level lies in the band, and its size is rough", "VASP supplied the band edges' small steps from the k-mesh to the true extrema, and the spin–orbit shift", "the search could add or remove outer atoms, so the element that meets the contact needn't be the one that usually ends this face"], "electron_barrier_eV": 1.29, "hole_barrier_eV": 1.84, "hse06_band_gap_eV": 3.14, "interface_energy_J_per_m2": 1.71, "values_are": "means over the cells", "cells_without_a_result": 0, "barrier_standard_error_eV": 0.2, "barrier_standard_error_is": "from these cells' scatter", "chemical_potentials_against_the_elements_eV": {"Si": -0.36, "C": -0.36, "Y": -1.18, "Ga": -0.59}, "cells": [{"contact_face": "(0001)", "contact_strains_percent": [-2.5, -2.5], "area_angstrom2": 57.4, "formula": "C63Ga24Si64Y16", "electron_barrier_eV": 1.06, "hole_barrier_eV": 2.08, "interface_energy_J_per_m2": 1.57, "rough_electron_barrier_at_the_opposite_face_eV": 1.88, "k_mesh": [4, 4, 1], "largest_force_eV_per_angstrom": 0.056, "relaxation_settled": true, "thickest_mixed_layer_angstrom": 0.0, "contact_atoms": 40, "contact_atoms_over_3.6_angstrom_from_the_semiconductors": 31, "structure_from_the_learned_potential": {"lattice_angstrom": [[-1.538, 7.991, 0.0], [-6.152, -5.327, 0.0], [-0.76, -2.207, 38.065]], "species": ["Ga", "Ga", "Ga", "Ga", "Ga", "Ga", "Ga", "Ga", "Y", "Y", "Y", "Y", "C", "C", "C", "C", "C", "C", "C", "Si", "Si", "Si", "Si", "Si", "Si", "Si", "C", "C", "C", "C", "C", "C", "C", "Si", "Si", "Si", "Si", "Si", "Si", "Si", "C", "C", "C", "C", "C", "C", "C", "Si", "Si", "Si", "Si", "Si", "Si", "Si", "C", "C", "C", "C", "C", "C", "C", "Si", "Si", "Si", "Si", "Si", "Si", "Si", "C", "C", "C", "C", "C", "C", "C", "Si", "Si", "Si", "Si", "Si", "Si", "Si", "C", "C", "C", "C", "C", "C", "C", "Si", "Si", "Si", "Si", "Si", "Si", "Si", "C", "C", "C", "C", "C", "C", "C", "Si", "Si", "Si", "Si", "Si", "Si", "Si", "C", "C", "C", "C", "C", "C", "C", "Si", "Si", "Si", "Si", "Si", "Si", "Si", "C", "C", "C", "C", "C", "C", "C", "Si", "Si", "Si", "Si", "Si", "Si", "Si", "Si", "Y", "Y", "Y", "Y", "Ga", "Ga", "Ga", "Ga", "Ga", "Ga", "Ga", "Ga", "Y", "Y", "Y", "Y", "Ga", "Ga", "Ga", "Ga", "Ga", "Ga", "Ga", "Ga", "Y", "Y", "Y", "Y"], "cartesian_positions_angstrom": [[-3.079, -0.006, -14.749], [-6.832, 1.317, -14.683], [-3.89, 4.072, -14.679], [-6.203, -2.746, -14.679], [-5.367, -0.559, -14.407], [-2.412, 2.255, -14.413], [-2.993, 6.279, -14.41], [-6.155, 3.542, -14.183], [-1.542, 4.437, -12.412], [-4.739, 1.411, -12.288], [-3.472, -2.151, -12.289], [-1.028, 0.732, -12.285], [-3.078, -0.002, -10.547], [-6.186, 0.026, -10.445], [-1.501, 2.674, -10.444], [-3.089, 5.284, -10.446], [-0.012, 0.016, -10.335], [-4.596, -2.667, -10.336], [-4.629, 2.645, -10.337], [-1.543, -0.927, -9.823], [-3.047, 1.79, -9.823], [-4.647, -0.87, -9.823], [-4.606, 4.39, -9.759], [-6.119, -3.52, -9.759], [-6.201, 1.787, -9.761], [-1.541, 4.437, -9.721], [-1.555, -0.894, -7.898], [-3.065, 1.763, -7.899], [-4.611, -0.874, -7.898], [-4.608, 4.435, -7.853], [-6.154, -3.547, -7.852], [-6.158, 1.769, -7.853], [-1.539, 4.437, -7.849], [-3.082, -1.776, -7.259], [-1.537, 0.88, -7.26], [-4.61, 0.89, -7.259], [-1.549, 6.222, -7.245], [-3.079, 3.536, -7.244], [-6.139, -1.774, -7.245], [-6.152, 3.549, -7.239], [-1.539, 0.885, -5.353], [-3.074, 3.545, -5.346], [-6.148, -1.772, -5.347], [-1.544, 6.215, -5.346], [-3.078, -1.774, -5.353], [-4.612, 0.888, -5.353], [-6.152, 3.551, -5.342], [-6.152, -3.552, -4.73], [-1.538, 4.438, -4.729], [-4.612, -0.886, -4.728], [-6.152, 1.774, -4.73], [-1.542, -0.888, -4.728], [-3.075, 1.771, -4.729], [-4.614, 4.439, -4.73], [-6.152, -3.552, -2.836], [-1.538, 4.44, -2.836], [-4.614, -0.888, -2.836], [-6.152, 1.776, -2.836], [-1.538, -0.888, -2.836], [-3.076, 1.776, -2.836], [-4.614, 4.44, -2.836], [-4.614, -2.664, -2.205], [-6.152, 0.0, -2.205], [-3.076, 0.0, -2.205], [-4.614, 2.664, -2.205], [0.0, 0.0, -2.205], [-1.538, 2.664, -2.205], [-3.076, 5.327, -2.205], [-4.614, -2.664, -0.312], [-6.152, 0.0, -0.312], [-3.076, 0.0, -0.312], [-4.614, 2.664, -0.312], [0.0, 0.0, -0.312], [-1.538, 2.664, -0.312], [-3.076, 5.327, -0.312], [-6.152, -3.552, 0.312], [-1.538, 4.44, 0.312], [-4.614, -0.888, 0.312], [-6.152, 1.776, 0.312], [-1.538, -0.888, 0.312], [-3.076, 1.776, 0.312], [-4.614, 4.44, 0.312], [-6.152, -3.552, 2.199], [-1.538, 4.44, 2.199], [-4.614, -0.888, 2.199], [-6.152, 1.776, 2.199], [-1.538, -0.888, 2.199], [-3.076, 1.776, 2.199], [-4.614, 4.44, 2.199], [-1.538, 0.888, 2.83], [-3.076, 3.552, 2.83], [-6.152, -1.776, 2.83], [-1.538, 6.215, 2.83], [-3.076, -1.776, 2.83], [-4.614, 0.888, 2.83], [-6.152, 3.552, 2.83], [-1.536, 0.888, 4.731], [-3.074, 3.561, 4.73], [-6.158, -1.778, 4.73], [-1.53, 6.212, 4.73], [-3.077, -1.775, 4.731], [-4.612, 0.891, 4.731], [-6.151, 3.553, 4.738], [-6.153, -3.551, 5.354], [-1.538, 4.441, 5.36], [-4.624, -0.891, 5.337], [-6.149, 1.776, 5.354], [-1.528, -0.895, 5.337], [-3.073, 1.788, 5.337], [-4.612, 4.443, 5.354], [-1.521, -0.898, 7.229], [-4.631, -0.894, 7.229], [-3.073, 1.797, 7.23], [-6.153, -3.547, 7.257], [-4.61, 4.443, 7.258], [-6.152, 1.775, 7.258], [-1.537, 4.441, 7.276], [-3.075, 0.002, 7.75], [-7.681, 2.673, 7.877], [-4.611, -2.672, 7.878], [-4.623, 2.67, 7.878], [-6.156, 0.007, 7.892], [-1.531, 2.668, 7.893], [-3.076, 5.323, 7.893], [-3.079, 0.002, 9.6], [-6.148, -5.302, 9.788], [-4.596, -2.68, 9.791], [-4.639, 2.658, 9.792], [-6.154, -0.001, 9.838], [-1.539, 2.665, 9.838], [-3.076, 5.33, 9.838], [-1.562, -0.849, 10.257], [-4.573, -0.887, 10.258], [-3.098, 1.739, 10.258], [-6.135, -3.536, 10.521], [-6.177, 1.782, 10.52], [-4.609, 4.42, 10.523], [-1.539, 4.44, 10.53], [-3.081, 0.003, 12.072], [-3.022, 5.887, 12.989], [-2.052, 2.429, 12.993], [-5.696, -0.321, 12.994], [-6.151, 3.554, 13.095], [-3.07, 0.005, 14.89], [-6.971, 1.357, 15.141], [-3.834, 3.946, 15.145], [-6.108, -2.622, 15.143], [-3.799, -2.228, 15.094], [-4.645, 1.749, 15.099], [-0.776, 0.496, 15.113], [-1.536, 4.445, 15.297], [-3.098, 6.26, 17.206], [-6.146, 3.557, 17.217], [-2.327, 2.186, 17.207], [-5.336, -0.437, 17.206], [-0.764, 0.457, 19.162], [-6.924, 1.332, 19.464], [-3.838, -2.221, 19.156], [-3.833, 4.0, 19.469], [-1.533, 4.443, 19.12], [-6.147, -2.648, 19.469], [-4.616, 1.784, 19.161], [-3.073, 0.004, 19.453], [-3.051, 6.207, 21.437], [-6.172, 3.549, 21.432], [-2.3, 2.223, 21.447], [-5.372, -0.406, 21.436]]}, "structure_relaxed_in_r2scan": {"lattice_angstrom": [[-1.538, 7.991, 0.0], [-6.152, -5.327, 0.0], [-0.787, -2.222, 37.981]], "species": ["Ga", "Ga", "Ga", "Ga", "Ga", "Ga", "Ga", "Ga", "Y", "Y", "Y", "Y", "C", "C", "C", "C", "C", "C", "C", "Si", "Si", "Si", "Si", "Si", "Si", "Si", "C", "C", "C", "C", "C", "C", "C", "Si", "Si", "Si", "Si", "Si", "Si", "Si", "C", "C", "C", "C", "C", "C", "C", "Si", "Si", "Si", "Si", "Si", "Si", "Si", "C", "C", "C", "C", "C", "C", "C", "Si", "Si", "Si", "Si", "Si", "Si", "Si", "C", "C", "C", "C", "C", "C", "C", "Si", "Si", "Si", "Si", "Si", "Si", "Si", "C", "C", "C", "C", "C", "C", "C", "Si", "Si", "Si", "Si", "Si", "Si", "Si", "C", "C", "C", "C", "C", "C", "C", "Si", "Si", "Si", "Si", "Si", "Si", "Si", "C", "C", "C", "C", "C", "C", "C", "Si", "Si", "Si", "Si", "Si", "Si", "Si", "C", "C", "C", "C", "C", "C", "C", "Si", "Si", "Si", "Si", "Si", "Si", "Si", "Si", "Y", "Y", "Y", "Y", "Ga", "Ga", "Ga", "Ga", "Ga", "Ga", "Ga", "Ga", "Y", "Y", "Y", "Y", "Ga", "Ga", "Ga", "Ga", "Ga", "Ga", "Ga", "Ga", "Y", "Y", "Y", "Y"], "cartesian_positions_angstrom": [[-3.076, 0.004, -14.562], [-6.922, 1.343, -14.463], [-3.852, 3.995, -14.463], [-6.143, -2.676, -14.466], [-5.391, -0.471, -14.598], [-2.32, 2.234, -14.611], [-3.061, 6.219, -14.608], [-6.15, 3.543, -14.418], [-1.528, 4.438, -12.386], [-4.765, 1.355, -12.218], [-3.398, -2.124, -12.209], [-1.074, 0.787, -12.207], [-3.075, -0.0, -10.563], [-6.176, 0.02, -10.462], [-1.508, 2.675, -10.462], [-3.081, 5.296, -10.462], [-0.001, 0.013, -10.334], [-4.602, -2.67, -10.335], [-4.626, 2.655, -10.334], [-1.53, -0.923, -9.809], [-3.05, 1.8, -9.811], [-4.648, -0.876, -9.81], [-4.604, 4.392, -9.75], [-6.116, -3.52, -9.748], [-6.198, 1.79, -9.749], [-1.54, 4.44, -9.721], [-1.554, -0.892, -7.892], [-3.065, 1.764, -7.894], [-4.609, -0.872, -7.893], [-4.608, 4.438, -7.853], [-6.156, -3.544, -7.852], [-6.156, 1.77, -7.853], [-1.539, 4.44, -7.857], [-3.081, -1.774, -7.252], [-1.538, 0.883, -7.251], [-4.61, 0.891, -7.251], [-1.547, 6.223, -7.242], [-3.079, 3.54, -7.243], [-6.141, -1.771, -7.242], [-6.153, 3.552, -7.239], [-1.537, 0.884, -5.348], [-3.074, 3.547, -5.346], [-6.15, -1.771, -5.345], [-1.544, 6.216, -5.345], [-3.081, -1.775, -5.348], [-4.611, 0.89, -5.347], [-6.152, 3.552, -5.342], [-6.151, -3.552, -4.729], [-1.539, 4.44, -4.728], [-4.614, -0.885, -4.727], [-6.152, 1.776, -4.729], [-1.543, -0.889, -4.727], [-3.073, 1.773, -4.727], [-4.614, 4.439, -4.729], [-6.152, -3.552, -2.836], [-1.538, 4.44, -2.836], [-4.614, -0.888, -2.836], [-6.152, 1.776, -2.836], [-1.538, -0.888, -2.836], [-3.076, 1.776, -2.836], [-4.614, 4.44, -2.836], [-4.614, -2.664, -2.205], [-6.152, 0.0, -2.205], [-3.076, 0.0, -2.205], [-4.614, 2.664, -2.205], [0.0, 0.0, -2.205], [-1.538, 2.664, -2.205], [-3.076, 5.327, -2.205], [-4.614, -2.664, -0.312], [-6.152, 0.0, -0.312], [-3.076, 0.0, -0.312], [-4.614, 2.664, -0.312], [0.0, 0.0, -0.312], [-1.538, 2.664, -0.312], [-3.076, 5.327, -0.312], [-6.152, -3.552, 0.312], [-1.538, 4.44, 0.312], [-4.614, -0.888, 0.312], [-6.152, 1.776, 0.312], [-1.538, -0.888, 0.312], [-3.076, 1.776, 0.312], [-4.614, 4.44, 0.312], [-6.152, -3.552, 2.199], [-1.538, 4.44, 2.199], [-4.614, -0.888, 2.199], [-6.152, 1.776, 2.199], [-1.538, -0.888, 2.199], [-3.076, 1.776, 2.199], [-4.614, 4.44, 2.199], [-1.538, 0.888, 2.83], [-3.076, 3.552, 2.83], [-6.152, -1.776, 2.83], [-1.538, 6.215, 2.83], [-3.076, -1.776, 2.83], [-4.614, 0.888, 2.83], [-6.152, 3.552, 2.83], [-1.536, 0.886, 4.728], [-3.076, 3.562, 4.726], [-6.161, -1.781, 4.727], [-1.529, 6.212, 4.727], [-3.078, -1.775, 4.729], [-4.611, 0.888, 4.728], [-6.15, 3.551, 4.735], [-6.152, -3.554, 5.355], [-1.538, 4.441, 5.359], [-4.627, -0.893, 5.335], [-6.148, 1.774, 5.356], [-1.527, -0.897, 5.336], [-3.073, 1.789, 5.333], [-4.613, 4.442, 5.357], [-1.523, -0.899, 7.222], [-4.628, -0.894, 7.22], [-3.073, 1.794, 7.216], [-6.152, -3.548, 7.253], [-4.609, 4.438, 7.257], [-6.155, 1.772, 7.258], [-1.538, 4.441, 7.271], [-3.074, 0.003, 7.747], [-7.685, 2.672, 7.884], [-4.609, -2.671, 7.88], [-4.62, 2.661, 7.884], [-6.153, -0.0, 7.894], [-1.534, 2.663, 7.889], [-3.077, 5.325, 7.898], [-3.071, 0.003, 9.583], [-6.145, -5.309, 9.79], [-4.6, -2.674, 9.78], [-4.627, 2.655, 9.785], [-6.147, -0.01, 9.832], [-1.541, 2.661, 9.814], [-3.076, 5.334, 9.837], [-1.554, -0.839, 10.285], [-4.56, -0.895, 10.269], [-3.098, 1.74, 10.289], [-6.141, -3.533, 10.53], [-6.161, 1.773, 10.534], [-4.616, 4.42, 10.537], [-1.542, 4.428, 10.524], [-3.107, -0.018, 12.056], [-3.061, 5.807, 12.949], [-2.065, 2.409, 13.004], [-5.732, -0.331, 12.959], [-6.173, 3.52, 13.072], [-3.101, -0.021, 14.706], [-7.004, 1.337, 15.014], [-3.868, 3.91, 15.047], [-6.124, -2.638, 15.066], [-3.817, -2.236, 15.198], [-4.668, 1.7, 15.239], [-0.822, 0.478, 15.205], [-1.565, 4.422, 15.287], [-3.103, 6.223, 17.197], [-6.173, 3.529, 17.187], [-2.346, 2.195, 17.201], [-5.386, -0.455, 17.203], [-0.79, 0.435, 19.358], [-6.943, 1.322, 19.261], [-3.866, -2.23, 19.364], [-3.867, 3.985, 19.242], [-1.556, 4.427, 19.314], [-6.168, -2.68, 19.244], [-4.638, 1.772, 19.366], [-3.103, -0.012, 19.198], [-3.072, 6.214, 21.388], [-6.182, 3.523, 21.408], [-2.319, 2.222, 21.37], [-5.423, -0.434, 21.39]]}}, {"contact_face": "(10-11)", "contact_strains_percent": [-1.8, -3.0], "area_angstrom2": 65.5, "formula": "C72Ga27Si73Y16", "electron_barrier_eV": 1.12, "hole_barrier_eV": 2.01, "interface_energy_J_per_m2": 1.73, "rough_electron_barrier_at_the_opposite_face_eV": 1.53, "k_mesh": [4, 4, 1], "largest_force_eV_per_angstrom": 0.116, "relaxation_settled": true, "thickest_mixed_layer_angstrom": 0.0, "contact_atoms": 43, "contact_atoms_over_3.6_angstrom_from_the_semiconductors": 26, "structure_from_the_learned_potential": {"lattice_angstrom": [[-1.538, 7.991, 0.0], [-7.689, -2.664, 0.0], [-1.397, 2.84, 36.448]], "species": ["Ga", "Ga", "Ga", "Y", "Y", "Y", "Ga", "Ga", "Ga", "Ga", "Ga", "Y", "Ga", "Y", "Y", "Y", "Ga", "C", "C", "C", "C", "C", "C", "C", "C", "Si", "Si", "Si", "Si", "Si", "Si", "Si", "Si", "C", "C", "C", "C", "C", "C", "C", "C", "Si", "Si", "Si", "Si", "Si", "Si", "Si", "Si", "C", "C", "C", "C", "C", "C", "C", "C", "Si", "Si", "Si", "Si", "Si", "Si", "Si", "Si", "C", "C", "C", "C", "C", "C", "C", "C", "Si", "Si", "Si", "Si", "Si", "Si", "Si", "Si", "C", "C", "C", "C", "C", "C", "C", "C", "Si", "Si", "Si", "Si", "Si", "Si", "Si", "Si", "C", "C", "C", "C", "C", "C", "C", "C", "Si", "Si", "Si", "Si", "Si", "Si", "Si", "Si", "C", "C", "C", "C", "C", "C", "C", "C", "Si", "Si", "Si", "Si", "Si", "Si", "Si", "Si", "C", "C", "C", "C", "C", "C", "C", "C", "Si", "Si", "Si", "Si", "Si", "Si", "Si", "Si", "C", "C", "C", "C", "C", "C", "C", "C", "Si", "Si", "Si", "Si", "Si", "Si", "Si", "Si", "Si", "Ga", "Ga", "Y", "Y", "Ga", "Ga", "Y", "Ga", "Ga", "Ga", "Ga", "Y", "Y", "Y", "Ga", "Ga", "Ga", "Ga", "Ga", "Ga", "Y", "Y", "Y", "Ga", "Ga", "Ga"], "cartesian_positions_angstrom": [[-1.165, 0.582, -15.853], [-6.774, 1.495, -15.646], [-4.835, 4.944, -15.586], [-1.684, 5.626, -15.496], [-3.792, 2.074, -15.378], [-5.915, -1.583, -15.1], [-0.894, 2.725, -14.843], [-2.727, -0.78, -14.721], [-6.548, 3.595, -14.176], [-2.482, 3.882, -13.34], [-4.438, 0.174, -13.229], [-7.134, 1.074, -12.455], [-4.468, 2.562, -12.438], [-4.679, 5.563, -12.384], [-1.614, 1.036, -12.302], [-1.271, 6.393, -12.152], [-5.997, -1.554, -12.058], [-7.695, 2.652, -10.445], [-3.054, -0.002, -10.442], [-1.497, 2.626, -10.442], [-3.081, 5.348, -10.43], [-6.183, 5.384, -10.401], [-4.625, 2.674, -10.394], [-6.169, -0.036, -10.372], [-1.547, 7.98, -10.364], [-1.562, 4.394, -9.839], [-3.069, 1.775, -9.809], [-6.159, 1.78, -9.781], [-4.584, -0.835, -9.767], [-4.604, 4.443, -9.77], [-3.103, 7.088, -9.755], [-7.653, 4.438, -9.733], [-7.693, -0.903, -9.725], [-1.54, 4.435, -7.912], [-3.074, 1.774, -7.895], [-6.155, 1.769, -7.886], [-4.622, 4.444, -7.882], [-4.605, -0.88, -7.87], [-7.689, 4.432, -7.861], [-3.079, 7.102, -7.859], [-7.695, -0.896, -7.845], [-3.07, 3.55, -7.263], [-1.543, 6.202, -7.254], [-7.699, 0.887, -7.251], [-4.61, 0.891, -7.248], [-1.544, 0.884, -7.237], [-6.146, -1.773, -7.238], [-4.616, 6.218, -7.238], [-6.151, 3.543, -7.242], [-1.542, 0.887, -5.343], [-3.076, 3.552, -5.36], [-6.149, -1.777, -5.346], [-7.691, 0.891, -5.353], [-1.538, 6.211, -5.354], [-4.615, 6.212, -5.345], [-4.614, 0.89, -5.351], [-6.15, 3.549, -5.35], [-7.691, -0.887, -4.728], [-1.539, 4.438, -4.727], [-4.613, -0.887, -4.725], [-6.152, 1.774, -4.725], [-7.69, 4.437, -4.727], [-3.076, 7.101, -4.727], [-3.077, 1.777, -4.726], [-4.612, 4.437, -4.726], [-7.69, -0.888, -2.836], [-1.538, 4.44, -2.836], [-4.614, -0.888, -2.836], [-6.152, 1.776, -2.836], [-7.69, 4.44, -2.836], [-3.076, 7.103, -2.836], [-3.076, 1.776, -2.836], [-4.614, 4.44, -2.836], [-6.152, 0.0, -2.205], [-7.69, 2.664, -2.205], [-3.076, 0.0, -2.205], [-4.614, 2.664, -2.205], [-6.152, 5.327, -2.205], [0.0, 0.0, -2.205], [-1.538, 2.664, -2.205], [-3.076, 5.327, -2.205], [-6.152, 0.0, -0.312], [-7.69, 2.664, -0.312], [-3.076, 0.0, -0.312], [-4.614, 2.664, -0.312], [-6.152, 5.327, -0.312], [0.0, 0.0, -0.312], [-1.538, 2.664, -0.312], [-3.076, 5.327, -0.312], [-7.69, -0.888, 0.312], [-1.538, 4.44, 0.312], [-4.614, -0.888, 0.312], [-6.152, 1.776, 0.312], [-7.69, 4.44, 0.312], [-3.076, 7.103, 0.312], [-3.076, 1.776, 0.312], [-4.614, 4.44, 0.312], [-7.69, -0.888, 2.199], [-1.538, 4.44, 2.199], [-4.614, -0.888, 2.199], [-6.152, 1.776, 2.199], [-7.69, 4.44, 2.199], [-3.076, 7.103, 2.199], [-3.076, 1.776, 2.199], [-4.614, 4.44, 2.199], [-1.538, 0.888, 2.83], [-3.076, 3.552, 2.83], [-6.152, -1.776, 2.83], [-7.69, 0.888, 2.83], [-1.538, 6.215, 2.83], [-4.614, 6.215, 2.83], [-4.614, 0.888, 2.83], [-6.152, 3.552, 2.83], [-1.529, 0.891, 4.736], [-3.078, 3.553, 4.718], [-6.152, -1.773, 4.736], [-7.689, 0.879, 4.735], [-1.536, 6.215, 4.73], [-4.611, 6.223, 4.733], [-4.611, 0.89, 4.727], [-6.157, 3.551, 4.732], [-7.684, -0.892, 5.373], [-1.542, 4.434, 5.336], [-4.615, -0.882, 5.349], [-6.151, 1.77, 5.345], [-7.694, 4.444, 5.352], [-3.067, 7.107, 5.354], [-3.071, 1.782, 5.336], [-4.616, 4.443, 5.335], [-4.617, 4.444, 7.22], [-1.546, 4.428, 7.223], [-3.066, 1.791, 7.223], [-6.152, 1.765, 7.243], [-4.614, -0.878, 7.248], [-7.696, 4.445, 7.258], [-3.063, 7.11, 7.261], [-7.682, -0.894, 7.308], [-7.703, 2.652, 7.826], [-4.61, 2.67, 7.836], [-3.072, 0.023, 7.836], [-3.078, 5.319, 7.846], [-6.144, 5.333, 7.857], [-1.543, 2.669, 7.888], [-6.139, 0.003, 7.908], [-9.222, 5.319, 7.927], [-7.718, 2.641, 9.695], [-3.067, 0.048, 9.709], [-4.617, 2.675, 9.715], [-3.086, 5.311, 9.734], [-6.136, 5.337, 9.748], [-1.547, 2.673, 9.82], [-6.134, 0.003, 9.888], [-9.214, 5.301, 9.957], [-6.162, 1.849, 10.351], [-3.156, 7.06, 10.366], [-7.594, 4.37, 10.384], [-4.622, 4.422, 10.414], [-1.553, 4.469, 10.413], [-3.113, 1.798, 10.421], [-4.541, -0.899, 10.404], [-7.7, -0.864, 10.498], [-6.586, 3.42, 12.43], [-4.603, 6.905, 12.485], [-0.604, 2.261, 12.907], [-1.661, 7.533, 12.961], [-5.696, 0.571, 12.98], [-8.534, 2.025, 13.015], [-2.831, 1.3, 13.036], [-3.788, 4.083, 13.189], [-6.247, 5.502, 13.643], [-1.977, 5.397, 15.198], [-4.017, 1.878, 15.219], [-6.241, -1.588, 15.206], [-6.786, 3.408, 15.635], [-3.181, -0.986, 15.652], [-1.141, 2.585, 15.72], [-3.781, 4.097, 16.169], [-1.777, 7.618, 16.095], [-5.822, 0.578, 16.138], [-1.555, 0.392, 17.95], [-7.117, 1.315, 18.02], [-5.15, 4.87, 17.962], [-6.253, -1.635, 18.438], [-4.18, 1.954, 18.441], [-2.105, 5.535, 18.428], [-1.156, 2.588, 18.852], [-6.816, 3.465, 18.986], [-3.328, -0.93, 18.913]]}, "structure_relaxed_in_r2scan": {"lattice_angstrom": [[-1.538, 7.991, 0.0], [-7.689, -2.664, 0.0], [-1.508, 2.873, 36.387]], "species": ["Ga", "Ga", "Ga", "Y", "Y", "Y", "Ga", "Ga", "Ga", "Ga", "Ga", "Y", "Ga", "Y", "Y", "Y", "Ga", "C", "C", "C", "C", "C", "C", "C", "C", "Si", "Si", "Si", "Si", "Si", "Si", "Si", "Si", "C", "C", "C", "C", "C", "C", "C", "C", "Si", "Si", "Si", "Si", "Si", "Si", "Si", "Si", "C", "C", "C", "C", "C", "C", "C", "C", "Si", "Si", "Si", "Si", "Si", "Si", "Si", "Si", "C", "C", "C", "C", "C", "C", "C", "C", "Si", "Si", "Si", "Si", "Si", "Si", "Si", "Si", "C", "C", "C", "C", "C", "C", "C", "C", "Si", "Si", "Si", "Si", "Si", "Si", "Si", "Si", "C", "C", "C", "C", "C", "C", "C", "C", "Si", "Si", "Si", "Si", "Si", "Si", "Si", "Si", "C", "C", "C", "C", "C", "C", "C", "C", "Si", "Si", "Si", "Si", "Si", "Si", "Si", "Si", "C", "C", "C", "C", "C", "C", "C", "C", "Si", "Si", "Si", "Si", "Si", "Si", "Si", "Si", "C", "C", "C", "C", "C", "C", "C", "C", "Si", "Si", "Si", "Si", "Si", "Si", "Si", "Si", "Si", "Ga", "Ga", "Y", "Y", "Ga", "Ga", "Y", "Ga", "Ga", "Ga", "Ga", "Y", "Y", "Y", "Ga", "Ga", "Ga", "Ga", "Ga", "Ga", "Y", "Y", "Y", "Ga", "Ga", "Ga"], "cartesian_positions_angstrom": [[-1.151, 0.586, -15.876], [-6.688, 1.435, -15.59], [-4.808, 4.984, -15.639], [-1.656, 5.584, -15.48], [-3.74, 2.098, -15.39], [-5.851, -1.581, -15.13], [-0.839, 2.692, -14.826], [-2.61, -0.812, -14.639], [-6.48, 3.591, -14.216], [-2.396, 3.842, -13.312], [-4.426, 0.176, -13.267], [-7.104, 1.088, -12.425], [-4.453, 2.558, -12.448], [-4.627, 5.486, -12.388], [-1.611, 1.026, -12.259], [-1.214, 6.436, -12.163], [-5.96, -1.557, -12.093], [-7.684, 2.654, -10.439], [-3.051, 0.001, -10.424], [-1.494, 2.645, -10.432], [-3.075, 5.356, -10.427], [-6.18, 5.38, -10.41], [-4.615, 2.677, -10.391], [-6.162, -0.042, -10.385], [-1.559, 7.98, -10.35], [-1.553, 4.412, -9.826], [-3.07, 1.781, -9.8], [-6.143, 1.782, -9.776], [-4.582, -0.843, -9.772], [-4.599, 4.444, -9.767], [-3.099, 7.09, -9.742], [-7.654, 4.447, -9.734], [-7.686, -0.898, -9.724], [-1.545, 4.434, -7.899], [-3.068, 1.778, -7.888], [-6.152, 1.767, -7.882], [-4.622, 4.448, -7.878], [-4.606, -0.878, -7.869], [-7.687, 4.436, -7.86], [-3.08, 7.1, -7.846], [-7.694, -0.892, -7.843], [-3.074, 3.553, -7.257], [-1.543, 6.204, -7.25], [-7.699, 0.89, -7.25], [-4.606, 0.891, -7.248], [-1.541, 0.883, -7.233], [-6.146, -1.769, -7.241], [-4.617, 6.223, -7.234], [-6.15, 3.544, -7.245], [-1.54, 0.888, -5.339], [-3.076, 3.553, -5.353], [-6.15, -1.776, -5.346], [-7.689, 0.892, -5.35], [-1.536, 6.213, -5.35], [-4.616, 6.211, -5.34], [-4.612, 0.889, -5.349], [-6.152, 3.549, -5.351], [-7.69, -0.886, -4.727], [-1.538, 4.44, -4.727], [-4.614, -0.889, -4.725], [-6.15, 1.775, -4.727], [-7.69, 4.439, -4.727], [-3.076, 7.101, -4.726], [-3.077, 1.777, -4.726], [-4.615, 4.437, -4.726], [-7.69, -0.888, -2.836], [-1.538, 4.44, -2.836], [-4.614, -0.888, -2.836], [-6.152, 1.776, -2.836], [-7.69, 4.44, -2.836], [-3.076, 7.103, -2.836], [-3.076, 1.776, -2.836], [-4.614, 4.44, -2.836], [-6.152, 0.0, -2.205], [-7.69, 2.664, -2.205], [-3.076, 0.0, -2.205], [-4.614, 2.664, -2.205], [-6.152, 5.327, -2.205], [0.0, 0.0, -2.205], [-1.538, 2.664, -2.205], [-3.076, 5.327, -2.205], [-6.152, 0.0, -0.312], [-7.69, 2.664, -0.312], [-3.076, 0.0, -0.312], [-4.614, 2.664, -0.312], [-6.152, 5.327, -0.312], [0.0, 0.0, -0.312], [-1.538, 2.664, -0.312], [-3.076, 5.327, -0.312], [-7.69, -0.888, 0.312], [-1.538, 4.44, 0.312], [-4.614, -0.888, 0.312], [-6.152, 1.776, 0.312], [-7.69, 4.44, 0.312], [-3.076, 7.103, 0.312], [-3.076, 1.776, 0.312], [-4.614, 4.44, 0.312], [-7.69, -0.888, 2.199], [-1.538, 4.44, 2.199], [-4.614, -0.888, 2.199], [-6.152, 1.776, 2.199], [-7.69, 4.44, 2.199], [-3.076, 7.103, 2.199], [-3.076, 1.776, 2.199], [-4.614, 4.44, 2.199], [-1.538, 0.888, 2.83], [-3.076, 3.552, 2.83], [-6.152, -1.776, 2.83], [-7.69, 0.888, 2.83], [-1.538, 6.215, 2.83], [-4.614, 6.215, 2.83], [-4.614, 0.888, 2.83], [-6.152, 3.552, 2.83], [-1.531, 0.894, 4.73], [-3.076, 3.552, 4.714], [-6.148, -1.775, 4.732], [-7.689, 0.878, 4.729], [-1.537, 6.216, 4.725], [-4.61, 6.22, 4.73], [-4.614, 0.888, 4.722], [-6.157, 3.55, 4.729], [-7.682, -0.894, 5.372], [-1.539, 4.434, 5.336], [-4.612, -0.883, 5.354], [-6.152, 1.768, 5.348], [-7.694, 4.442, 5.356], [-3.067, 7.11, 5.355], [-3.074, 1.781, 5.338], [-4.615, 4.44, 5.34], [-4.612, 4.437, 7.219], [-1.544, 4.425, 7.214], [-3.065, 1.791, 7.217], [-6.154, 1.766, 7.237], [-4.61, -0.881, 7.247], [-7.69, 4.444, 7.255], [-3.063, 7.111, 7.253], [-7.679, -0.892, 7.301], [-7.704, 2.652, 7.836], [-4.61, 2.661, 7.845], [-3.071, 0.025, 7.846], [-3.073, 5.32, 7.847], [-6.138, 5.33, 7.869], [-1.543, 2.668, 7.894], [-6.133, 0.003, 7.913], [-9.218, 5.317, 7.927], [-7.713, 2.646, 9.7], [-3.07, 0.042, 9.715], [-4.615, 2.664, 9.717], [-3.072, 5.321, 9.72], [-6.13, 5.331, 9.75], [-1.547, 2.676, 9.812], [-6.13, 0.0, 9.879], [-9.211, 5.3, 9.949], [-6.161, 1.85, 10.368], [-3.155, 7.057, 10.382], [-7.586, 4.372, 10.415], [-4.606, 4.425, 10.426], [-1.55, 4.474, 10.424], [-3.109, 1.795, 10.438], [-4.538, -0.91, 10.434], [-7.7, -0.861, 10.495], [-6.568, 3.341, 12.499], [-4.506, 6.869, 12.538], [-0.651, 2.28, 12.881], [-1.633, 7.564, 12.95], [-5.733, 0.543, 12.985], [-8.56, 2.037, 13.002], [-2.855, 1.266, 13.04], [-3.794, 4.059, 13.13], [-6.354, 5.562, 13.484], [-2.047, 5.449, 15.146], [-4.06, 1.887, 15.204], [-6.263, -1.568, 15.181], [-6.812, 3.448, 15.57], [-3.229, -0.977, 15.593], [-1.178, 2.606, 15.668], [-3.86, 4.138, 16.082], [-1.786, 7.639, 16.09], [-5.863, 0.597, 16.128], [-1.607, 0.423, 17.891], [-7.201, 1.36, 17.952], [-5.154, 4.876, 17.956], [-6.298, -1.575, 18.408], [-4.24, 1.972, 18.371], [-2.161, 5.564, 18.369], [-1.224, 2.617, 18.808], [-6.926, 3.535, 18.863], [-3.38, -0.9, 18.835]]}}, {"contact_face": "(11-20)", "contact_strains_percent": [-1.7, -2.5], "area_angstrom2": 57.4, "formula": "C63Ga25Si68Y14", "electron_barrier_eV": 1.7, "hole_barrier_eV": 1.44, "interface_energy_J_per_m2": 1.82, "rough_electron_barrier_at_the_opposite_face_eV": 1.66, "k_mesh": [4, 4, 1], "largest_force_eV_per_angstrom": 0.079, "relaxation_settled": true, "thickest_mixed_layer_angstrom": 0.0, "contact_atoms": 39, "contact_atoms_over_3.6_angstrom_from_the_semiconductors": 24, "structure_from_the_learned_potential": {"lattice_angstrom": [[-1.538, 7.991, 0.0], [-6.152, -5.327, 0.0], [1.484, -1.077, 38.292]], "species": ["Y", "Ga", "Ga", "Y", "Ga", "Ga", "Y", "Y", "Ga", "Si", "Si", "Si", "Si", "C", "C", "C", "C", "C", "C", "C", "Si", "Si", "Si", "Si", "Si", "Si", "Si", "C", "C", "C", "C", "C", "C", "C", "Si", "Si", "Si", "Si", "Si", "Si", "Si", "C", "C", "C", "C", "C", "C", "C", "Si", "Si", "Si", "Si", "Si", "Si", "Si", "C", "C", "C", "C", "C", "C", "C", "Si", "Si", "Si", "Si", "Si", "Si", "Si", "C", "C", "C", "C", "C", "C", "C", "Si", "Si", "Si", "Si", "Si", "Si", "Si", "C", "C", "C", "C", "C", "C", "C", "Si", "Si", "Si", "Si", "Si", "Si", "Si", "C", "C", "C", "C", "C", "C", "C", "Si", "Si", "Si", "Si", "Si", "Si", "Si", "C", "C", "C", "C", "C", "C", "C", "Si", "Si", "Si", "Si", "Si", "Si", "Si", "C", "C", "C", "C", "C", "C", "C", "Si", "Si", "Si", "Si", "Si", "Si", "Si", "Si", "Ga", "Ga", "Ga", "Ga", "Y", "Y", "Ga", "Ga", "Ga", "Y", "Ga", "Y", "Y", "Y", "Ga", "Ga", "Ga", "Ga", "Y", "Y", "Ga", "Ga", "Ga", "Ga", "Y", "Y", "Ga", "Ga", "Ga", "Ga"], "cartesian_positions_angstrom": [[-4.545, -2.535, -14.92], [-2.663, -0.104, -14.618], [-0.271, 0.224, -14.584], [-5.346, 1.403, -14.633], [-1.107, 4.442, -14.567], [-3.511, 3.79, -14.552], [-1.599, 2.218, -12.766], [-3.032, 5.929, -12.678], [-3.784, 0.19, -12.402], [-7.0, 2.999, -12.339], [-6.114, -0.543, -12.291], [-4.572, 2.918, -12.239], [-4.695, -2.646, -12.127], [-7.649, 2.664, -10.497], [-3.105, 0.003, -10.433], [-6.174, -0.047, -10.401], [-1.544, 2.645, -10.379], [-3.079, 5.332, -10.37], [-4.603, 2.689, -10.346], [-4.611, -2.664, -10.274], [-1.541, -0.896, -9.824], [-6.142, 1.75, -9.81], [-1.581, 4.404, -9.794], [-3.053, 1.782, -9.772], [-6.185, -3.544, -9.759], [-4.576, 4.469, -9.729], [-4.619, -0.882, -9.729], [-6.155, 1.767, -7.906], [-1.535, -0.869, -7.909], [-1.539, 4.432, -7.879], [-3.084, 1.769, -7.871], [-6.155, -3.567, -7.867], [-4.614, -0.882, -7.856], [-4.61, 4.438, -7.848], [-1.542, 6.209, -7.266], [-6.152, 3.545, -7.247], [-3.068, -1.772, -7.245], [-6.158, -1.781, -7.243], [-1.543, 0.889, -7.242], [-3.071, 3.548, -7.236], [-4.617, 0.891, -7.24], [-1.539, 0.887, -5.347], [-3.073, 3.548, -5.342], [-6.15, -1.779, -5.348], [-1.539, 6.217, -5.361], [-3.071, -1.773, -5.35], [-4.618, 0.89, -5.346], [-6.152, 3.546, -5.35], [-6.151, -3.554, -4.727], [-1.537, 4.44, -4.729], [-4.613, -0.888, -4.728], [-6.155, 1.775, -4.726], [-1.536, -0.888, -4.726], [-3.076, 1.775, -4.724], [-4.613, 4.438, -4.729], [-6.152, -3.552, -2.836], [-1.538, 4.44, -2.836], [-4.614, -0.888, -2.836], [-6.152, 1.776, -2.836], [-1.538, -0.888, -2.836], [-3.076, 1.776, -2.836], [-4.614, 4.44, -2.836], [-4.614, -2.664, -2.205], [-6.152, 0.0, -2.205], [-3.076, 0.0, -2.205], [-4.614, 2.664, -2.205], [0.0, 0.0, -2.205], [-1.538, 2.664, -2.205], [-3.076, 5.327, -2.205], [-4.614, -2.664, -0.312], [-6.152, 0.0, -0.312], [-3.076, 0.0, -0.312], [-4.614, 2.664, -0.312], [0.0, 0.0, -0.312], [-1.538, 2.664, -0.312], [-3.076, 5.327, -0.312], [-6.152, -3.552, 0.312], [-1.538, 4.44, 0.312], [-4.614, -0.888, 0.312], [-6.152, 1.776, 0.312], [-1.538, -0.888, 0.312], [-3.076, 1.776, 0.312], [-4.614, 4.44, 0.312], [-6.152, -3.552, 2.199], [-1.538, 4.44, 2.199], [-4.614, -0.888, 2.199], [-6.152, 1.776, 2.199], [-1.538, -0.888, 2.199], [-3.076, 1.776, 2.199], [-4.614, 4.44, 2.199], [-1.538, 0.888, 2.83], [-3.076, 3.552, 2.83], [-6.152, -1.776, 2.83], [-1.538, 6.215, 2.83], [-3.076, -1.776, 2.83], [-4.614, 0.888, 2.83], [-6.152, 3.552, 2.83], [-1.539, 0.889, 4.725], [-3.073, 3.551, 4.727], [-6.148, -1.774, 4.728], [-1.54, 6.22, 4.728], [-3.074, -1.772, 4.73], [-4.616, 0.891, 4.728], [-6.151, 3.553, 4.725], [-6.152, -3.555, 5.345], [-1.535, 4.443, 5.345], [-4.611, -0.882, 5.35], [-6.155, 1.779, 5.351], [-1.538, -0.881, 5.355], [-3.076, 1.774, 5.348], [-4.611, 4.439, 5.344], [-1.533, 4.446, 7.232], [-4.608, 4.436, 7.233], [-6.153, -3.561, 7.236], [-3.075, 1.77, 7.243], [-4.61, -0.879, 7.245], [-6.157, 1.779, 7.248], [-1.538, -0.877, 7.257], [-4.617, -2.664, 7.84], [-1.534, 2.67, 7.853], [-3.07, 5.333, 7.859], [-4.612, 2.656, 7.86], [-6.152, 0.005, 7.873], [-1.538, 7.992, 7.894], [-3.077, 0.002, 7.896], [-4.624, -2.672, 9.712], [-1.529, 2.682, 9.728], [-3.074, 5.333, 9.748], [-4.608, 2.646, 9.761], [-6.154, 0.009, 9.778], [-3.087, 0.002, 9.845], [-1.542, 7.987, 9.84], [-4.621, 4.438, 10.316], [-4.648, -0.925, 10.388], [-6.154, -3.513, 10.42], [-3.039, 1.815, 10.406], [-1.546, 4.441, 10.424], [-6.133, 1.771, 10.438], [-1.549, -0.913, 10.45], [-4.633, 4.388, 12.607], [-4.724, -1.439, 12.841], [-2.977, 2.243, 12.862], [-5.406, 1.815, 12.96], [-2.274, -1.103, 12.964], [-6.276, -4.31, 13.262], [-1.4, 4.992, 13.335], [-5.727, -2.014, 15.118], [-1.941, 2.693, 15.125], [-6.5, 1.88, 15.218], [-3.85, 0.354, 15.231], [-2.738, 6.828, 15.22], [-4.608, 4.336, 15.372], [-0.307, 1.037, 17.266], [-1.223, 4.999, 17.271], [-5.375, 2.055, 17.347], [-4.653, -1.806, 17.303], [-3.033, 2.504, 17.301], [-2.319, -1.334, 17.345], [-3.846, 0.357, 19.428], [-4.606, 4.351, 19.457], [-2.698, 6.819, 19.434], [-1.916, 2.748, 19.41], [-6.522, 1.895, 19.452], [-5.762, -2.048, 19.424], [-1.224, 5.002, 21.586], [-0.31, 1.047, 21.626], [-4.657, -1.78, 21.543], [-5.367, 2.047, 21.552], [-2.305, -1.312, 21.533], [-3.018, 2.508, 21.53]]}, "structure_relaxed_in_r2scan": {"lattice_angstrom": [[-1.538, 7.991, 0.0], [-6.152, -5.327, 0.0], [1.479, -1.115, 38.257]], "species": ["Y", "Ga", "Ga", "Y", "Ga", "Ga", "Y", "Y", "Ga", "Si", "Si", "Si", "Si", "C", "C", "C", "C", "C", "C", "C", "Si", "Si", "Si", "Si", "Si", "Si", "Si", "C", "C", "C", "C", "C", "C", "C", "Si", "Si", "Si", "Si", "Si", "Si", "Si", "C", "C", "C", "C", "C", "C", "C", "Si", "Si", "Si", "Si", "Si", "Si", "Si", "C", "C", "C", "C", "C", "C", "C", "Si", "Si", "Si", "Si", "Si", "Si", "Si", "C", "C", "C", "C", "C", "C", "C", "Si", "Si", "Si", "Si", "Si", "Si", "Si", "C", "C", "C", "C", "C", "C", "C", "Si", "Si", "Si", "Si", "Si", "Si", "Si", "C", "C", "C", "C", "C", "C", "C", "Si", "Si", "Si", "Si", "Si", "Si", "Si", "C", "C", "C", "C", "C", "C", "C", "Si", "Si", "Si", "Si", "Si", "Si", "Si", "C", "C", "C", "C", "C", "C", "C", "Si", "Si", "Si", "Si", "Si", "Si", "Si", "Si", "Ga", "Ga", "Ga", "Ga", "Y", "Y", "Ga", "Ga", "Ga", "Y", "Ga", "Y", "Y", "Y", "Ga", "Ga", "Ga", "Ga", "Y", "Y", "Ga", "Ga", "Ga", "Ga", "Y", "Y", "Ga", "Ga", "Ga", "Ga"], "cartesian_positions_angstrom": [[-4.51, -2.474, -14.882], [-2.654, -0.048, -14.617], [-0.274, 0.288, -14.59], [-5.349, 1.437, -14.63], [-1.09, 4.463, -14.537], [-3.488, 3.85, -14.479], [-1.606, 2.232, -12.735], [-2.965, 6.045, -12.647], [-3.775, 0.164, -12.412], [-7.001, 3.084, -12.342], [-6.095, -0.575, -12.284], [-4.596, 2.775, -12.245], [-4.683, -2.599, -12.089], [-7.648, 2.674, -10.504], [-3.103, 0.01, -10.434], [-6.172, -0.048, -10.405], [-1.535, 2.654, -10.356], [-3.076, 5.335, -10.369], [-4.59, 2.696, -10.362], [-4.601, -2.655, -10.25], [-1.541, -0.894, -9.815], [-6.14, 1.75, -9.811], [-1.577, 4.413, -9.78], [-3.041, 1.791, -9.769], [-6.178, -3.529, -9.745], [-4.57, 4.474, -9.728], [-4.613, -0.877, -9.716], [-6.151, 1.769, -7.908], [-1.532, -0.865, -7.906], [-1.536, 4.437, -7.869], [-3.085, 1.77, -7.869], [-6.151, -3.567, -7.859], [-4.614, -0.879, -7.848], [-4.607, 4.436, -7.848], [-1.54, 6.212, -7.262], [-6.149, 3.547, -7.245], [-3.066, -1.772, -7.244], [-6.159, -1.779, -7.239], [-1.542, 0.892, -7.238], [-3.069, 3.55, -7.233], [-4.616, 0.894, -7.234], [-1.542, 0.888, -5.346], [-3.073, 3.549, -5.341], [-6.15, -1.781, -5.346], [-1.542, 6.219, -5.359], [-3.071, -1.774, -5.35], [-4.619, 0.891, -5.342], [-6.152, 3.544, -5.349], [-6.152, -3.556, -4.724], [-1.536, 4.44, -4.726], [-4.614, -0.888, -4.725], [-6.156, 1.774, -4.723], [-1.537, -0.885, -4.724], [-3.078, 1.776, -4.72], [-4.614, 4.437, -4.726], [-6.152, -3.552, -2.836], [-1.538, 4.44, -2.836], [-4.614, -0.888, -2.836], [-6.152, 1.776, -2.836], [-1.538, -0.888, -2.836], [-3.076, 1.776, -2.836], [-4.614, 4.44, -2.836], [-4.614, -2.664, -2.205], [-6.152, 0.0, -2.205], [-3.076, 0.0, -2.205], [-4.614, 2.664, -2.205], [0.0, 0.0, -2.205], [-1.538, 2.664, -2.205], [-3.076, 5.327, -2.205], [-4.614, -2.664, -0.312], [-6.152, 0.0, -0.312], [-3.076, 0.0, -0.312], [-4.614, 2.664, -0.312], [0.0, 0.0, -0.312], [-1.538, 2.664, -0.312], [-3.076, 5.327, -0.312], [-6.152, -3.552, 0.312], [-1.538, 4.44, 0.312], [-4.614, -0.888, 0.312], [-6.152, 1.776, 0.312], [-1.538, -0.888, 0.312], [-3.076, 1.776, 0.312], [-4.614, 4.44, 0.312], [-6.152, -3.552, 2.199], [-1.538, 4.44, 2.199], [-4.614, -0.888, 2.199], [-6.152, 1.776, 2.199], [-1.538, -0.888, 2.199], [-3.076, 1.776, 2.199], [-4.614, 4.44, 2.199], [-1.538, 0.888, 2.83], [-3.076, 3.552, 2.83], [-6.152, -1.776, 2.83], [-1.538, 6.215, 2.83], [-3.076, -1.776, 2.83], [-4.614, 0.888, 2.83], [-6.152, 3.552, 2.83], [-1.542, 0.886, 4.721], [-3.074, 3.548, 4.724], [-6.151, -1.779, 4.726], [-1.542, 6.217, 4.725], [-3.077, -1.776, 4.726], [-4.617, 0.888, 4.724], [-6.152, 3.55, 4.722], [-6.154, -3.559, 5.346], [-1.536, 4.44, 5.346], [-4.614, -0.885, 5.349], [-6.157, 1.776, 5.349], [-1.541, -0.884, 5.353], [-3.078, 1.771, 5.349], [-4.612, 4.436, 5.344], [-1.534, 4.441, 7.23], [-4.613, 4.434, 7.229], [-6.156, -3.562, 7.232], [-3.077, 1.767, 7.24], [-4.615, -0.885, 7.24], [-6.16, 1.776, 7.242], [-1.543, -0.883, 7.249], [-4.623, -2.667, 7.846], [-1.535, 2.666, 7.861], [-3.071, 5.328, 7.857], [-4.615, 2.653, 7.855], [-6.155, 0.001, 7.876], [-1.542, 7.988, 7.893], [-3.08, -0.002, 7.889], [-4.624, -2.67, 9.717], [-1.524, 2.67, 9.73], [-3.078, 5.328, 9.74], [-4.606, 2.648, 9.756], [-6.156, 0.003, 9.784], [-3.082, 0.001, 9.838], [-1.538, 7.975, 9.828], [-4.622, 4.441, 10.298], [-4.648, -0.923, 10.386], [-6.151, -3.517, 10.466], [-3.031, 1.809, 10.388], [-1.557, 4.418, 10.461], [-6.134, 1.768, 10.42], [-1.546, -0.92, 10.43], [-4.625, 4.385, 12.586], [-4.687, -1.45, 12.828], [-2.988, 2.272, 12.839], [-5.417, 1.895, 12.969], [-2.246, -1.156, 12.976], [-6.295, -4.291, 13.233], [-1.35, 5.016, 13.287], [-5.718, -2.007, 15.114], [-1.934, 2.728, 15.115], [-6.485, 1.922, 15.228], [-3.83, 0.365, 15.291], [-2.713, 6.834, 15.228], [-4.595, 4.357, 15.348], [-0.346, 1.04, 17.296], [-1.167, 5.023, 17.281], [-5.348, 2.068, 17.344], [-4.638, -1.866, 17.316], [-3.02, 2.59, 17.319], [-2.31, -1.327, 17.344], [-3.837, 0.371, 19.417], [-4.6, 4.364, 19.463], [-2.654, 6.727, 19.419], [-1.894, 2.731, 19.432], [-6.533, 1.997, 19.445], [-5.774, -1.996, 19.421], [-1.203, 5.007, 21.605], [-0.328, 1.053, 21.625], [-4.637, -1.823, 21.521], [-5.354, 2.042, 21.529], [-2.293, -1.311, 21.499], [-3.021, 2.554, 21.544]]}}], "notes_on_the_results": {"notes": ["the chemical potentials given are in the middle of the range that the two crystals allow; the search could add or remove atoms at those, as if from a reservoir, and the interface energy includes what that gained; had the two crystals been their only source, with pure elements left over, the same cells would give about 2.2 J/m², or less if those elements reacted in turn"]}, "run_times": ["structure search with the learned potential PET-MAD, 3 runs (167 to 188 atoms): 528 to 790 s each on 16 vCPUs (AMD EPYC, Intel Xeon).", "r²SCAN relaxation in our DFT code, 3 runs (167 to 188 atoms): 219 to 349 s each on 16 vCPUs (AMD EPYC, Intel Xeon).", "r²SCAN single point in our DFT code (167 atoms): 443 s on 16 vCPUs (AMD EPYC).", "r²SCAN single point in our DFT code, 2 runs (170 to 188 atoms): 113 to 145 s each on 16 vCPUs (AMD EPYC)."]}